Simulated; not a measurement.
{"material": "amorphous SiO₂/largely crystalline HfO₂ with an oxide layer of 50% B and 50% La", "family": "dipole layers between amorphous silica and largely crystalline hafnia", "design": {"dopant": "B", "codopant": "La", "share": 50}, "added_cations_1e14_per_cm2": {"B": 3.63, "La": 3.63}, "method": "Learned potentials made this structure. NEP89 quenched the two films, and PET-MAD relaxed them, and then, with every mass set to 25 u, melted the middle of the stack at 5000 K, held it at 3200 K for 4.5 ps, cooled it to 1400 K in 9 ps and then to 100 K, and relaxed it. r²SCAN at 500 eV (PAW, Γ point, dipole correction) then relaxed it for up to 12 steps, towards 0.12 eV/Å. Atoms tagged 0 stayed where the potentials put them, and those tagged 2 moved as one body. The undoped stacks' and crystalline oxides' values were calculated beforehand in the DFT code, with the same PAW files. A threshold shift is the vacuum step of a blank, which is the same stack with a layer of HfO₂, less this stack's.", "check_against_measurements": "This method missed its check: for six elements, differences between mean shifts were 0.32 V off, where 0.25 was allowed and predicting no change gives 0.44. That supports a large change's direction, and not its size. The other quantities are unchecked.", "limits": "There is no silicon channel, gate metal or fixed charge, and the layer was put at the interface by hand. The potentials have no explicit long-range electrostatics. PET-MAD's energies favour large dipoles more than r²SCAN's do, so it probably exaggerates differences between layers. The slab's free faces can set its gap. The melt's height is fixed by an assumed volume for each oxide, which the added thickness mostly repeats.", "note": "This is one small glass. Its step scatters from glass to glass by 0.6 to 1.2 V, depending on the layer, so only the mean of many is a prediction. A state's shares are as the DFT code divides it among the atoms, and another division would give other shares.", "zero_of_the_shifts": "The blank only adds HfO₂ to HfO₂, which should shift nothing, yet its vacuum step lies 0.26 ± 0.05 V from that of the stack with no layer, for an unknown cause. So the zero of these shifts is unsure by about that much, and those from the blank were mostly more negative than the measured ones.", "threshold_shift_of_all_cells_V": {"mean": -0.439, "standard_error": 0.071, "cells": 127, "mean_from_the_stack_with_no_layer": -0.179}, "r2SCAN": {"vacuum_step_hafnia_less_silica_eV": -0.039, "slab_gap_eV": 4.045, "highest_filled_state_shares": {"O": 0.95, "Si": 0.0, "Hf": 0.04, "B": 0.0, "La": 0.0}, "lowest_empty_state_shares": {"O": 0.46, "Si": 0.05, "Hf": 0.18, "B": 0.01, "La": 0.3}, "threshold_shift_V": -1.251, "largest_force_left_eV_per_angstrom": 0.046, "dopants": {"B": {"effective_coordination_number": 2.97, "oxygen_bond_angstrom": 1.374, "share_of_its_oxygens_on_Si": 0.08, "share_of_its_oxygens_on_Hf": 0.92}, "La": {"effective_coordination_number": 5.2, "oxygen_bond_angstrom": 2.446, "share_of_its_oxygens_on_Si": 0.1, "share_of_its_oxygens_on_Hf": 0.9}}, "Si_O_Si_bridges": 46, "oxygens_on_one_Si": 4, "O_O_bonds": 0}, "structure_from_the_learned_potentials": {"cell_angstrom": [10.5, 10.5, 29.0], "elements": "O Si O Si O O O Si Si Si Si O O O O O O O Si O O O O O O O O Si Si O O O Si Si Si Si O O O O O Si O Si Si O O Si O O O Si Si Si O O Si O O O O O O O O O O Si Si O O Si O O O Hf Hf O O O O Hf Hf O O Hf O O O Hf Hf O Hf O O O O O O Hf Hf Hf O Hf Hf O O O O O O O O O Hf Hf Hf O O O O Hf Hf O O O Hf O O Hf O Hf Hf O Hf O O O O Hf O O O O B La O O O O O O O O O La O B B O O La B La", "tags": "00011100100010000111001100100010110000110000111000011111110011111011111012211122112222122111112111222211121111111112222122222211112121212212222211111111111111111111", "positions_angstrom": [[5.39, 8.342, 5.749], [2.246, 3.444, 5.833], [2.34, 6.485, 7.817], [2.378, 9.262, 11.341], [9.11, 5.229, 10.642], [6.048, 9.403, 12.703], [1.194, 2.421, 5.115], [0.856, 8.887, 6.331], [7.81, 4.483, 10.004], [4.861, 2.137, 6.447], [2.404, 6.354, 6.188], [0.125, 1.775, 7.44], [9.62, 9.722, 10.376], [1.341, 10.381, 5.894], [5.27, 7.155, 8.064], [6.27, 3.005, 6.459], [5.158, 4.375, 8.308], [3.286, 3.043, 9.945], [2.466, 1.878, 10.764], [5.511, 6.86, 12.413], [3.773, 2.955, 5.54], [7.704, 4.504, 8.343], [8.692, 9.705, 12.813], [0.802, 3.346, 14.013], [3.962, 6.274, 5.819], [1.108, 8.76, 7.929], [2.328, 8.257, 10.056], [6.443, 4.4, 7.312], [5.823, 9.786, 6.362], [7.312, 9.922, 5.774], [7.319, 0.372, 10.024], [1.628, 7.661, 5.593], [5.434, 5.308, 11.942], [7.026, 1.737, 10.788], [0.986, 2.712, 8.42], [5.941, 8.342, 8.92], [6.418, 5.698, 6.32], [5.719, 9.681, 7.991], [0.943, 9.303, 12.12], [3.541, 8.677, 12.329], [4.353, 1.982, 7.998], [0.433, 1.247, 5.937], [5.031, 0.62, 5.889], [8.786, 10.09, 6.326], [10.024, 10.134, 11.918], [5.2, 8.473, 10.338], [2.867, 0.326, 11.06], [1.553, 7.498, 8.83], [9.752, 8.802, 6.063], [9.444, 0.815, 5.474], [1.853, 4.984, 5.498], [2.543, 4.386, 12.237], [0.163, 5.128, 10.136], [5.09, 8.345, 11.947], [10.342, 1.151, 12.303], [2.484, 2.691, 12.19], [7.243, 10.378, 13.184], [5.68, 2.408, 10.229], [0.121, 3.906, 9.067], [8.699, 10.322, 7.942], [7.55, 8.346, 9.247], [6.477, 5.123, 10.678], [3.911, 4.96, 11.505], [0.407, 6.579, 9.479], [1.254, 1.746, 9.704], [2.088, 3.343, 7.432], [1.212, 4.849, 11.347], [8.345, 9.78, 9.398], [4.657, 3.049, 9.141], [8.092, 2.958, 10.602], [7.105, 1.345, 12.376], [5.295, 6.881, 6.462], [6.495, 4.919, 17.542], [7.693, 0.594, 23.881], [7.365, 9.344, 22.067], [6.039, 5.969, 19.174], [5.327, 1.508, 16.367], [1.478, 7.364, 20.238], [10.134, 0.599, 23.83], [4.836, 9.35, 21.871], [10.119, 6.982, 18.031], [1.561, 4.62, 15.401], [1.002, 4.094, 22.356], [2.442, 4.093, 23.883], [4.883, 7.598, 23.829], [8.838, 5.844, 23.456], [3.337, 3.655, 19.98], [7.693, 4.094, 23.885], [2.115, 2.344, 22.068], [2.666, 5.486, 20.017], [8.177, 7.684, 17.632], [9.704, 1.447, 15.214], [8.041, 4.066, 16.81], [6.043, 0.78, 20.178], [2.443, 0.593, 23.882], [5.93, 4.325, 13.099], [9.078, 9.072, 16.398], [1.539, 0.607, 20.092], [7.365, 2.345, 22.069], [3.587, 5.843, 23.457], [3.588, 9.342, 23.456], [6.252, 4.095, 22.358], [0.335, 6.652, 15.45], [9.917, 5.701, 19.492], [2.041, 9.245, 19.548], [2.115, 9.344, 22.068], [7.328, 2.192, 16.89], [6.011, 7.702, 20.267], [4.448, 2.176, 17.952], [0.9, 4.406, 20.247], [7.083, 0.259, 14.738], [6.129, 4.14, 20.161], [0.194, 9.444, 18.553], [6.187, 7.716, 17.751], [5.004, 2.55, 19.79], [1.001, 0.594, 22.357], [8.839, 2.344, 23.458], [10.134, 4.099, 23.826], [10.088, 2.351, 21.872], [5.277, 2.978, 14.965], [7.693, 7.594, 23.882], [1.002, 7.594, 22.354], [8.838, 9.344, 23.457], [2.442, 7.592, 23.88], [10.086, 9.353, 21.871], [10.086, 5.853, 21.871], [5.966, 9.5, 19.269], [2.245, 8.3, 17.689], [9.421, 0.864, 18.178], [8.422, 0.558, 16.311], [2.115, 5.843, 22.068], [0.568, 8.397, 16.623], [6.252, 7.594, 22.356], [3.995, 9.5, 18.975], [6.252, 0.593, 22.356], [3.907, 0.365, 15.594], [7.365, 5.843, 22.07], [10.134, 7.599, 23.827], [6.096, 10.295, 17.312], [3.588, 2.343, 23.458], [4.837, 2.35, 21.874], [4.883, 4.098, 23.829], [4.883, 0.596, 23.828], [4.836, 5.853, 21.873], [9.703, 5.923, 15.732], [1.002, 2.518, 18.719], [2.614, 4.992, 13.709], [3.999, 6.139, 18.543], [9.91, 4.564, 15.736], [1.887, 5.28, 18.099], [1.409, 9.622, 15.416], [9.445, 4.101, 18.396], [7.485, 3.877, 14.776], [3.158, 5.958, 16.211], [8.44, 6.307, 16.085], [4.14, 8.788, 16.512], [1.814, 2.925, 16.445], [9.467, 10.086, 18.665], [3.031, 5.817, 17.522], [8.046, 6.358, 19.3], [8.298, 9.36, 18.941], [1.727, 1.235, 14.66], [6.186, 3.729, 14.323], [9.29, 2.961, 13.382]]}, "structure_after_r2SCAN": {"cell_angstrom": [10.5, 10.5, 29.0], "elements": "O Si O Si O O O Si Si Si Si O O O O O O O Si O O O O O O O O Si Si O O O Si Si Si Si O O O O O Si O Si Si O O Si O O O Si Si Si O O Si O O O O O O O O O O Si Si O O Si O O O Hf Hf O O O O Hf Hf O O Hf O O O Hf Hf O Hf O O O O O O Hf Hf Hf O Hf Hf O O O O O O O O O Hf Hf Hf O O O O Hf Hf O O O Hf O O Hf O Hf Hf O Hf O O O O Hf O O O O B La O O O O O O O O O La O B B O O La B La", "tags": "00011100100010000111001100100010110000110000111000011111110011111011111012211122112222122111112111222211121111111112222122222211112121212212222211111111111111111111", "positions_angstrom": [[5.39, 8.342, 5.749], [2.246, 3.444, 5.833], [2.34, 6.485, 7.817], [2.353, 9.259, 11.331], [9.09, 5.246, 10.624], [6.053, 9.383, 12.625], [1.194, 2.421, 5.115], [0.856, 8.887, 6.331], [7.779, 4.523, 9.994], [4.861, 2.137, 6.447], [2.404, 6.354, 6.188], [0.125, 1.775, 7.44], [9.578, 9.788, 10.385], [1.341, 10.381, 5.894], [5.27, 7.155, 8.064], [6.27, 3.005, 6.459], [5.158, 4.375, 8.308], [3.213, 3.044, 9.882], [2.432, 1.874, 10.75], [5.457, 6.845, 12.393], [3.773, 2.955, 5.54], [7.704, 4.504, 8.343], [8.675, 9.741, 12.82], [0.713, 3.474, 13.822], [3.962, 6.274, 5.819], [1.108, 8.76, 7.929], [2.327, 8.243, 10.053], [6.443, 4.4, 7.312], [5.823, 9.786, 6.362], [7.312, 9.922, 5.774], [7.266, 0.43, 9.951], [1.628, 7.661, 5.593], [5.359, 5.322, 11.837], [6.969, 1.767, 10.762], [0.986, 2.712, 8.42], [5.941, 8.342, 8.92], [6.418, 5.698, 6.32], [5.719, 9.681, 7.991], [0.91, 9.277, 12.084], [3.52, 8.68, 12.316], [4.353, 1.982, 7.998], [0.433, 1.247, 5.937], [5.031, 0.62, 5.889], [8.786, 10.09, 6.326], [10.013, 10.153, 11.93], [5.159, 8.46, 10.31], [2.839, 0.321, 11.041], [1.553, 7.498, 8.83], [9.752, 8.802, 6.063], [9.444, 0.815, 5.474], [1.853, 4.984, 5.498], [2.506, 4.404, 12.206], [0.142, 5.143, 10.116], [5.061, 8.335, 11.918], [10.386, 1.155, 12.317], [2.496, 2.705, 12.157], [7.205, 10.388, 13.143], [5.603, 2.433, 10.255], [0.121, 3.906, 9.067], [8.699, 10.322, 7.942], [7.54, 8.37, 9.267], [6.443, 5.211, 10.595], [3.833, 5.008, 11.394], [0.382, 6.588, 9.444], [1.218, 1.725, 9.696], [2.088, 3.343, 7.432], [1.184, 4.866, 11.315], [8.314, 9.818, 9.402], [4.613, 3.063, 9.137], [8.027, 2.996, 10.589], [7.079, 1.344, 12.328], [5.295, 6.881, 6.462], [6.259, 5.028, 17.32], [7.265, 0.67, 23.669], [6.937, 9.42, 21.856], [5.769, 6.042, 18.964], [5.147, 1.511, 16.194], [1.146, 7.413, 20.025], [9.706, 0.674, 23.618], [4.408, 9.426, 21.66], [9.84, 7.057, 17.804], [1.405, 4.7, 15.289], [0.574, 4.169, 22.145], [2.014, 4.168, 23.671], [4.455, 7.674, 23.618], [8.41, 5.92, 23.245], [2.954, 3.673, 19.724], [7.265, 4.169, 23.673], [1.687, 2.419, 21.857], [2.368, 5.541, 19.867], [7.911, 7.745, 17.401], [9.542, 1.559, 15.139], [7.811, 4.152, 16.638], [5.688, 0.85, 19.986], [2.015, 0.668, 23.671], [5.839, 4.226, 12.878], [8.855, 9.155, 16.222], [1.283, 0.67, 19.863], [6.937, 2.421, 21.858], [3.159, 5.919, 23.246], [3.16, 9.418, 23.245], [5.824, 4.171, 22.146], [0.139, 6.702, 15.261], [9.639, 5.813, 19.288], [1.796, 9.298, 19.371], [1.687, 9.42, 21.856], [7.12, 2.27, 16.746], [5.683, 7.768, 20.056], [4.215, 2.236, 17.717], [0.576, 4.499, 20.051], [6.941, 0.294, 14.663], [5.74, 4.212, 19.945], [-0.033, 9.477, 18.374], [5.916, 7.778, 17.544], [4.65, 2.604, 19.578], [0.573, 0.67, 22.145], [8.411, 2.42, 23.246], [9.706, 4.175, 23.615], [9.66, 2.427, 21.661], [5.128, 2.937, 14.748], [7.265, 7.669, 23.67], [0.574, 7.67, 22.143], [8.41, 9.419, 23.245], [2.014, 7.668, 23.669], [9.658, 9.429, 21.659], [9.658, 5.928, 21.66], [5.717, 9.573, 19.08], [1.984, 8.312, 17.519], [9.2, 0.914, 18.1], [8.256, 0.658, 16.232], [1.687, 5.918, 21.856], [0.327, 8.451, 16.433], [5.824, 7.67, 22.145], [3.743, 9.569, 18.746], [5.824, 0.669, 22.144], [3.739, 0.371, 15.394], [6.937, 5.919, 21.859], [9.706, 7.675, 23.616], [5.933, 10.353, 17.157], [3.16, 2.419, 23.247], [4.409, 2.425, 21.662], [4.455, 4.174, 23.618], [4.455, 0.671, 23.617], [4.408, 5.928, 21.661], [9.504, 5.967, 15.528], [0.759, 2.602, 18.573], [2.621, 5.019, 13.668], [3.716, 6.219, 18.416], [9.715, 4.607, 15.528], [1.615, 5.37, 17.901], [1.21, 9.669, 15.241], [9.183, 4.2, 18.194], [7.326, 3.894, 14.605], [2.958, 6.085, 16.077], [8.238, 6.362, 15.856], [3.889, 8.767, 16.353], [1.625, 2.996, 16.291], [9.243, 10.113, 18.532], [2.774, 5.926, 17.384], [7.764, 6.451, 19.092], [8.072, 9.384, 18.769], [1.598, 1.294, 14.536], [6.048, 3.681, 14.134], [9.186, 3.039, 13.295]]}, "run_times": ["melt and quench of 2 cells with the learned potential PET-MAD, 64 runs (164 atoms): 2,577 to 6,967 s each on 4 vCPUs (AMD EPYC, Intel Xeon).", "r²SCAN relaxation, 128 runs (164 atoms): 108 to 1,309 s each on 16 vCPUs (AMD EPYC, Intel Xeon).", "HSE06 single point, 4 runs (164 atoms): 462 to 639 s each on 16 vCPUs (AMD EPYC)."]}